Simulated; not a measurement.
{"formula": "Ga4Sb3As", "space_group": "I-42m", "property": "phonon spectrum", "method": {"name": "harmonic phonons by finite displacements in r²SCAN+rVV10", "program": "The DFT code for the forces and phonopy 4.13 for the interpolation, with our own scripts for the force constants and sums", "known_error": "In our tests of r²SCAN on insulators without moments, the highest optical frequency at Γ, without any longitudinal shift, was typically 1.3% from the measured one (91 crystals) and the entropy at 298 K 1.2% (62), with nine in ten within about 6 and 4%, but one soft polar mode was 30% too low."}, "notes": ["The force constants are from frozen waves at 4 distinct wavevectors, on a superlattice that is at least 11 Å across.", "The LO–TO splitting is from Born charges and ε∞ found by perturbation theory with r²SCAN.", "The optical frequencies at Γ are without the shift of the longitudinal modes.", "The sums over the modes are given whether or not the crystal survives to each temperature, and leave out anharmonicity and thermal expansion.", "An instability between the calculated wavevectors could be missed, as could a weak one to a uniform strain.", "The Debye temperature is that of a Debye spectrum with the same mean frequency, and can lie far from the usual one, which rests on the sound waves.", "The dispersion's lines are in the reciprocal axes of the conventional cell, and run from Γ up to the wave that doubles the primitive cell. A point with * is interpolated, which is least sure for the lowest branches, and can make a real mode imaginary. At ζ = 0 the longitudinal modes have their shift for that direction.", "Wavevectors q are in the reciprocal axes of the conventional cell.", "The values leave out spin–orbit coupling.", "The remaining notes are on the crystal's structure and ground state.", "Without spin–orbit coupling, a narrow gap in r²SCAN+rVV10 of a compound of Sb, Te, Hg or Tl can be too wide as well as too narrow.", "With spin–orbit coupling a gap in r²SCAN+rVV10 is usually too narrow, so it needn't be nearer the real one than the gap without."], "structure": {"cell": {"a": 5.991, "c": 11.97}, "sites": [["Ga", "8i", 0.2371, 0.2371, 0.3794], ["Sb", "2a", 0, 0, 0], ["Sb", "4d", 0, 0.5, 0.25], ["As", "2b", 0, 0, 0.5]], "relaxed_in": "r²SCAN+rVV10", "starting_structure": "a calculated one from the Open Quantum Materials Database"}, "values": {"has_imaginary_modes": false, "highest_frequency_cm-1": 256, "optical_frequencies_at_gamma_cm-1": [61, 61, 83, 83, 86, 90, 155, 155, 175, 184, 190, 211, 211, 215, 216, 218, 225, 225, 246, 246, 247], "highest_longitudinal_frequency_at_gamma_cm-1": 256, "frequencies_at_zone_boundary_cm-1": {"q = (1/2, 1/2, 0)": [47, 48, 48, 50, 57, 62, 84, 85, 129, 136, 167, 172, 199, 203, 207, 207, 217, 219, 220, 223, 225, 240, 246, 249], "q = (0, 0, 1)": [54, 54, 57, 57, 60, 62, 64, 64, 107, 116, 175, 175, 207, 207, 212, 212, 216, 218, 218, 219, 236, 239, 239, 255], "q = (1/2, 0, 1/2)": [57, 60, 68, 69, 71, 75, 90, 90, 110, 119, 147, 151, 188, 196, 208, 209, 212, 220, 222, 223, 225, 244, 244, 246]}, "dispersion_cm-1": {"(ζ, 0, 0)": {"ζ = 0": [0, 0, 0, 61, 61, 83, 83, 86, 90, 155, 155, 175, 184, 190, 211, 211, 215, 216, 218, 225, 227, 246, 247, 254], "ζ = 1/4*": [33, 39, 52, 68, 72, 73, 76, 89, 93, 147, 150, 165, 190, 192, 202, 212, 213, 217, 220, 224, 228, 244, 245, 252], "ζ = 1/2*": [57, 59, 64, 64, 77, 83, 86, 88, 106, 130, 136, 155, 188, 200, 206, 211, 211, 219, 221, 223, 227, 243, 244, 246], "ζ = 3/4*": [59, 60, 62, 63, 68, 69, 72, 75, 110, 120, 153, 165, 199, 207, 211, 212, 218, 218, 220, 223, 228, 240, 241, 249], "ζ = 1": [54, 54, 57, 57, 60, 62, 64, 64, 107, 116, 175, 175, 207, 207, 212, 212, 216, 218, 218, 219, 236, 239, 239, 255]}, "(ζ, ζ, 0)": {"ζ = 0": [0, 0, 0, 61, 61, 83, 83, 86, 90, 155, 155, 175, 184, 190, 211, 211, 215, 216, 218, 225, 227, 246, 247, 254], "ζ = 1/8*": [19, 26, 41, 62, 71, 76, 77, 87, 92, 151, 155, 170, 188, 191, 207, 212, 214, 216, 218, 225, 227, 245, 246, 253], "ζ = 1/4*": [36, 51, 62, 63, 66, 77, 79, 83, 91, 150, 159, 161, 192, 195, 199, 213, 214, 217, 220, 225, 226, 243, 245, 250], "ζ = 3/8*": [50, 52, 53, 59, 62, 65, 73, 90, 110, 148, 162, 168, 192, 202, 204, 212, 216, 218, 221, 223, 225, 241, 247, 247], "ζ = 1/2": [47, 48, 48, 50, 57, 62, 84, 85, 129, 136, 167, 172, 199, 203, 207, 207, 217, 219, 220, 223, 225, 240, 246, 249]}, "(0, 0, ζ)": {"ζ = 0": [0, 0, 0, 61, 61, 83, 83, 86, 90, 155, 155, 175, 184, 190, 211, 211, 216, 217, 218, 225, 225, 246, 246, 256], "ζ = 1/4*": [17, 17, 29, 62, 62, 80, 80, 82, 86, 158, 158, 169, 188, 194, 210, 210, 215, 218, 222, 224, 224, 245, 245, 255], "ζ = 1/2*": [33, 33, 57, 63, 63, 73, 73, 73, 77, 154, 165, 165, 197, 203, 209, 209, 215, 219, 222, 222, 229, 243, 243, 255], "ζ = 3/4*": [46, 46, 61, 61, 64, 65, 66, 66, 86, 134, 172, 172, 206, 208, 208, 212, 214, 219, 219, 219, 234, 240, 240, 255], "ζ = 1": [54, 54, 57, 57, 60, 62, 64, 64, 107, 116, 175, 175, 207, 207, 212, 212, 216, 218, 218, 219, 236, 239, 239, 255]}}, "density_of_states": {"bin_width_cm-1": 20, "percent_of_modes": [0, 1, 9, 17, 7, 2, 3, 9, 2, 5, 20, 12, 12]}, "mean_frequency_cm-1": 155, "mean_frequency_by_element_cm-1": {"Ga": 167, "Sb": 133, "As": 178}, "debye_temperature_of_the_mean_frequency_K": 298, "widest_gap_cm-1": 9, "branch_groups": [{"branches": 12, "range_cm-1": [0, 175], "kinetic_energy_percent": {"Sb": 51, "Ga": 37, "As": 12}}, {"branches": 12, "range_cm-1": [184, 256], "kinetic_energy_percent": {"Ga": 63, "Sb": 24, "As": 13}}], "zero_point_energy_meV_per_atom": 28.9, "vibrational_free_energy_meV_per_atom": {"50 K": 28, "100 K": 23, "200 K": 1, "298 K": -31, "600 K": -174, "1000 K": -424}, "vibrational_entropy_J_per_K_mol_atoms": {"50 K": 5.1, "100 K": 13.6, "200 K": 27.3, "298 K": 36.4, "600 K": 53.3, "1000 K": 66.0}, "isochoric_heat_capacity_J_per_K_mol_atoms": {"50 K": 8.4, "100 K": 16.4, "200 K": 22.1, "298 K": 23.6, "600 K": 24.6, "1000 K": 24.8}, "isochoric_specific_heat_at_298_K_J_per_g_K": 0.262, "mean_on_site_force_constant_N_per_m": {"Ga": 135, "Sb": 159, "As": 164}, "rms_displacement_along_one_axis_at_298_K_Å": {"Ga": 0.103, "Sb": 0.095, "As": 0.093}, "rms_displacement_along_one_axis_at_0_K_Å": {"Ga": 0.045, "Sb": 0.038, "As": 0.041}, "rms_displacement_by_axis_at_298_K_Å": {"Ga": {"c": 0.103, "perpendicular to c": 0.103}, "Sb": {"c": 0.095, "perpendicular to c": 0.096}, "As": {"c": 0.092, "perpendicular to c": 0.094}}}, "ground_state": {"method": "r²SCAN+rVV10", "program": "dft", "energy_above_hull_meV_per_atom": 15, "magnetic_order": "none"}, "notes_on_the_results": {"notes": ["The zone's boundary is listed only where a wave doubles the cell. The softest mode there has 63% of its kinetic energy on Sb and 37% on Ga, and moves the atoms mostly perpendicular to c."]}, "run_times": {"this_property": ["r²SCAN+rVV10 single point (8 atoms, 256 k-points): 11 s on 4 vCPUs (AMD EPYC).", "r²SCAN+rVV10 single point, 34 runs: from 13 s (8 atoms, 256 k-points) to 34 s (16 atoms, 128 k-points) on 16 vCPUs (AMD EPYC), summing to 14 min.", "r²SCAN DFPT permittivity and Born charges with their ground state (8 atoms, 200 k-points, further k-points of its own for the field's response): 71 s on 16 vCPUs (AMD EPYC).", "phonopy, phonon spectrum and thermal properties from given force constants (8 atoms): 3 s on 4 vCPUs (Intel Xeon).", "phonopy, phonon density of states from given force constants (8 atoms): 2 s on 4 vCPUs (AMD EPYC).", "phonopy, phonon dispersion from given force constants (8 atoms): 1 s on 4 vCPUs (AMD EPYC).", "Together these used 4.0 vCPU-hours."]}}